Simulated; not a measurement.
{"formula": "WN", "space_group": "Pm-3m", "property": "vacancy", "of": {"defect": "W vacancy", "charge": 0}, "method": {"name": "r²SCAN supercell, relaxed in a fixed cell", "program": "dft", "known_error": "In 25 pure metals the vacancy's energy was 0.3 eV from the measured one on average and up to 1.1 eV off; no alloy or metallic compound was checked, and of magnetic compounds only two oxides, whose O vacancies were 0.3 and 0.9 eV too high."}, "notes": ["It is in a supercell of 72 atoms that repeats every 10.0 Å.", "In the compound the chemical potential of W is at most its element's, and wherever it is lower, the vacancy costs less by as much.", "The values leave out spin–orbit coupling."], "structure": {"cell": {"a": 4.101}, "sites": [["W", "3c", 0, 0.5, 0.5], ["N", "3d", 0.5, 0, 0]], "relaxed_in": "r²SCAN", "starting_structure": "a calculated one from the Open Quantum Materials Database"}, "values": {"formation_energy_with_its_atom_put_in_its_element_eV": 4.18, "the_same_with_no_atom_moved_eV": 5.03, "element_as": "bcc W (space group Im-3m)", "change_of_net_moment_muB": 0.0}, "ground_state": {"method": "r²SCAN", "program": "dft", "energy_above_hull_meV_per_atom": 0, "magnetic_order": "none"}, "notes_on_the_results": {"notes": ["Relaxing moves the nearest atoms: 4 N by 0.03 Å outwards.", "A learned potential (PET-OMat) gave DFT its first guess, and found no other low minimum by pushing the atoms around this vacancy."]}, "run_times": {"this_property": ["The learned potential PET-OMat, relaxations of a supercell with a vacancy (71 atoms, 1 defect position): 30 s on 16 vCPUs (AMD EPYC).", "r²SCAN relaxation in a fixed cell, 2 runs (3×3×3 k-mesh, 5 steps): 33 s (72 atoms) and 51 s (71 atoms) on 16 vCPUs (AMD EPYC).", "r²SCAN single point, 4 runs (71 atoms): from 38 s (3×3×3 k-mesh) to 3.4 min (192 k-points) on 16 vCPUs (AMD EPYC), summing to 6.2 min.", "r²SCAN single point, 2 runs (6 atoms): 9 s (324 k-points) and 32 s (2,304 k-points) on 4 vCPUs (AMD EPYC).", "Together these used 2.2 vCPU-hours.", "Its runs, timed or not, include those on the perfect crystal, but not any shared ones behind its element's energy."]}}